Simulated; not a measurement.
{"formula": "La2Ni4Al3", "space_group": "Cmce", "property": "optical response and colour of a metal", "method": {"name": "r²SCAN", "program": "dft", "known_error": "In our tests on 21 metals, its reflectance near 633 nm missed the measured one by 4 percentage points in the median, but by 19 to 28 in copper, TiN and AuAl₂, and in an earlier test by 38 in VN."}, "notes": ["The spectrum is that of independent particles, without local fields or spin–orbit coupling. The free electrons' damping isn't calculated, but taken as 0.1 eV. The transitions between bands are smeared by 0.1 eV, and their lifetimes, which would smooth peaks and dips, are left out.", "A reflectance is a flat surface's at normal incidence, and the colour is that of its mirror reflection in daylight. They and ε are means over polarisations. The film is free-standing and has that mean ε, and the sunlight is AM1.5G. The sphere is far smaller than the wavelength, and a value for a range is a mean over photon energy.", "r²SCAN misplaces the f levels of La, so the transitions from or to them are unreliable.", "The lowest plasmon is taken as the first energy at which ε₁ rises through zero with an ε₂ under 2, or under 5 if that zero is sharp. The strongest peak of energy loss can lie far higher. Over 8 eV ε₁ often grazes zero, so the plasmon can be many eV wide, and another zero could have counted. Its energy hasn't been tested against measurement."], "structure": {"cell": {"a": 5.685, "b": 15.791, "c": 6.774}, "sites": [["La", "8f", 0, 0.1044, 0.424], ["Ni", "8e", 0.25, 0.4235, 0.25], ["Ni", "8f", 0, 0.1707, 0.0054], ["Al", "4a", 0, 0, 0], ["Al", "8e", 0.25, 0.2647, 0.25]], "relaxed_in": "r²SCAN", "starting_structure": "a guess, made by putting other elements into a known structure and scaling its cell"}, "values": {"unscreened_plasma_energy_of_free_electrons_eV": 2.56, "least_unscreened_plasma_energy_over_polarisations_eV": 2.06, "polarisation_of_plasmon_and_onset": "along a", "lowest_plasmon_eV": 13.77, "interband_onset_eV": null, "reflectance_percent": {"450 nm": 51, "550 nm": 54, "633 nm": 56, "650 nm": 56}, "permittivity_at_633_nm": {"ε1": -0.71, "ε2": 22}, "interband_ε2": {"0.5 eV": 78, "0.75 eV": 56, "1 eV": 38, "1.25 eV": 24, "1.5 eV": 24, "2 eV": 22, "3 eV": 15, "5 eV": 8.8}, "plasmonic_quality_−ε1/ε2_at_633_nm": 0.03, "colour_CIELAB": {"L*": 79, "a*": 1, "b*": 3, "C*": 3}, "sunlight_absorbed_by_an_opaque_piece_percent": 42, "daylight_through_a_10_nm_film_percent": 23, "width_of_hyperbolic_range_eV": 0.0, "absorption_of_a_small_sphere_in_water_um2_per_um3": {"400 to 700 nm": 15, "700 to 1350 nm": 5.3}, "mean_interband_ε2_from_800_to_2500_nm": 42}, "ground_state": {"method": "r²SCAN", "program": "dft", "energy_above_hull_meV_per_atom": 92, "magnetic_order": "none"}, "notes_on_the_results": {"notes": ["The free electrons' plasma energy is 2.56 eV (2.8 along a, 2.1 along b and 2.7 along c). The plasmon is given for light polarised along a, where the crystal conducts best. That polarisation's ε₁ first rises through zero at 1.78 eV, but with an ε₂ of 21 that is too damped to count as a plasmon. The lowest zero that is sharp, or has little loss, is the plasmon at 13.77 eV.", "For light polarised along a, the ε₂ of the transitions between bands is already over 1 at 0.3 eV, the lowest energy that is looked at, so no onset is given. A clear window, in which it stays under 1 just above the plasmon, is looked for only where the plasmon lies under 5 eV.", "At 633 nm, depending on the polarisation, it reflects 56% along a, 53% along b and 59% along c, a contrast of 6 points.", "The absorption of a small sphere of it in water has no strong, clear peak between 0.5 and 5 eV, but rises to 61 μm² per μm³ by 5 eV. The sphere's plasmon needs ε₁ near −3.5 and a small ε₂.", "From 1.24 eV to 1.81 eV, ε₁ is negative for one polarisation and positive for another, and that is the widest of several such stretches. But to count as hyperbolic it has to be larger in size than ε₂ in both, and no such range is 0.05 eV wide. Within that stretch it comes nearest at 1.42 eV, where ε is −2.8 + 21i along a, 1.2 + 26i along b and 3.6 + 27i along c."]}, "run_times": {"this_property": ["r²SCAN single point with independent-particle optics (18 atoms, 200 k-points, 100-point k-mesh for the optics, 282 bands, k·p interpolation between the k-points): 65 s on 16 vCPUs (AMD EPYC)."]}}